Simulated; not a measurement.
{"material": "amorphous Al₂O₃", "defect": "interstitial Li", "method": "These results are calculated by density functional theory, in the hybrid HSE06 unless a key names another functional. The film is modelled by 6 periodic cells, with no surface, which were chosen from 8 for a low energy and a wide gap. First the learned potential PET-MAD-S 1.6 quenched them from the melt at about 60 K/ps, with springs to keep hot anions from pairing. r²SCAN then aged each by keeping whichever of over 100 local disturbances lowered it, and r²SCAN+rVV10 relaxed it to zero stress. Plain r²SCAN then relaxed its atoms once more. Each site is a random hollow of a cell. The film only relaxes about the defect, and isn't melted or annealed with it, so an impurity that was there during growth may be bonded otherwise. The search can move the defect by a bond or more, and to another place at each charge. Our plane-wave PAW DFT code relaxed each charge at fixed volume and spin, first in r²SCAN (500 eV) from distorted starts and from the neighbouring charges' structures, and then in HSE06 (450 eV) from the best of those, at the k-point (¼, ¼, ¼), with Γ too for the band edges. Spin–orbit coupling and zero-point motion are left out. Charged cells have Kumagai and Oba's correction, and vertical levels that of Gake et al., both in our own code, with the film's dielectric constants from perturbation theory in r²SCAN, at Γ in one to three of its cells.", "known_error": "In our tests, mostly on vacancies, H and main-group guests in oxides and nitrides, a site's thermodynamic level in HSE06 moved by 0.05 eV in VASP at the same structures (root mean square), by 0.2 in a cell four times as large, and by 0.2 with 60% more starts, which moved a mean of six sites by 0.1. Most hardly moved, and a few by 1 eV or more. Those starts moved HSE06's vertical levels by 0.4 eV, and formation energies in both HSE06 and r²SCAN by 0.2, apart from two sites in Si₃N₄. Where we compared them, HSE06's gaps of such cells lay from about 1.5 eV under measured ones (SiO₂ and AlN) to about 1 over (Nb₂O₅), so whether a level near an edge is in a real film's gap isn't settled.", "check_against_measurements": "In HSE06, eleven vertical levels in amorphous oxides were 0.9 eV from measured absorption, photoemission and detrapping energies (root mean square), which misses our bar of 0.6, though an absorption also has the attraction that these leave out. The error in a change was 1.2 eV, against 2.1 for predicting none. HSE06's thermodynamic levels in two silicate glasses failed against redox potentials in melts: under 80% of pairs were in order, and changes were worse than predicting none. A melt compensates each charge and these cells don't, and the errors follow the defect's charge, by about 1 eV for each unit.", "definitions": "A level is the Fermi level at which two relaxed charges are equal in energy, whatever barrier lies between them. A vertical level keeps the atoms of its first charge, and has no attraction between electron and hole. Each method's edges are its own highest filled and lowest empty levels of the same cell with nothing added. They can be tail states, and they and the film's own traps can lie on the miscoordinated atoms that a fast quench leaves. U is the level at which a charge gains an electron less that at which it loses one. It is given only at sites where every carrier is on or beside the defect, and the spin on the Li changes in both steps with no bond between anions made or broken, so its mean needn't be the difference of the mean levels. A carrier counts as spread if under about half of it lies in a sphere of 15 atoms' volume. So small a cell can't hold a shallow, hydrogen-like state. A state with no unpaired electron is spin-restricted. Each method has its own state of each charge, which is the lowest that it found, except that one with a spread carrier has to be 0.7 eV lower to count, and one with a carrier trapped elsewhere 0.5 eV. Charges that weren't tried can be lower, as the film itself can trap further carriers. A bond is any contact within 0.45 Å of the covalent radii's sum that no third atom bridges at over 80°. Formation energies have the Fermi level at the method's own valence edge, and exchange atoms with bcc Li. They leave out what the glass itself gained, where undoing the defect shows a gain. If the Li held all the change, its formal valence would be the charge. An atom's spin or share is that in its Voronoi cell.", "charges_tried": ["+1", "0"], "site": "1 of 6", "place_angstrom": [5.16, 1.51, 9.54], "the_host_cells_atoms_by_number_of_bonds_in_r2scan": {"Al": {"4": 16, "5": 25, "6": 3}, "O": {"3": 57, "4": 9}}, "structure_before_relaxing_made_from_the_r2scan_host": {"lattice_angstrom": [[10.449, 0.259, -0.019], [0.262, 10.756, 0.165], [-0.018, 0.166, 10.526]], "positions_angstrom": {"Al1": [6.58, 10.98, 6.12], "Al2": [1.52, 3.31, 2.31], "Al3": [10.37, 10.93, 10.51], "Al4": [8.77, 9.14, 6.63], "Al5": [0.96, 8.06, 4.69], "Al6": [7.98, 6.15, 5.68], "Al7": [7.41, 5.79, 0.95], "Al8": [1.61, 1.05, 4.25], "Al9": [8.69, 9.91, 3.99], "Al10": [6.87, 8.11, 9.58], "Al11": [3.22, 6.97, 6.41], "Al12": [0.59, 3.12, 9.96], "Al13": [7.49, 10.69, 8.89], "Al14": [1.97, 8.17, 0.34], "Al15": [7.81, 3.78, 6.49], "Al16": [9.69, 1.61, 2.25], "Al17": [3.84, 7.44, 8.91], "Al18": [6.01, 8.2, 6.85], "Al19": [8.77, 5.45, 8.91], "Al20": [4.64, 2.1, 4.0], "Al21": [2.36, 0.94, 8.54], "Al22": [9.95, 7.95, 9.27], "Al23": [9.3, 7.01, 3.03], "Al24": [0.28, 5.63, 0.72], "Al25": [6.92, 1.86, 1.5], "Al26": [3.53, 3.02, 10.41], "Al27": [8.29, 2.46, 8.82], "Al28": [2.07, 0.73, 1.0], "Al29": [0.48, 2.52, 6.94], "Al30": [1.43, 8.69, 7.69], "Al31": [2.34, 6.33, 3.1], "Al32": [4.79, 7.46, 1.51], "Al33": [3.37, 9.71, 3.6], "Al34": [5.03, 2.28, 7.23], "Al35": [3.55, 10.23, 6.75], "Al36": [7.92, 4.07, 3.42], "Al37": [2.69, 4.0, 5.0], "Al38": [4.94, 5.2, 5.42], "Al39": [5.03, 4.35, 2.28], "Al40": [3.0, 4.25, 7.91], "Al41": [9.11, 1.53, 5.36], "Al42": [6.05, 3.78, 9.64], "Al43": [5.94, 10.16, 3.1], "Al44": [8.3, 9.64, 1.15], "O45": [1.94, 4.58, 3.37], "O46": [7.37, 9.26, 7.85], "O47": [2.87, 2.28, 4.47], "O48": [5.61, 1.81, 5.51], "O49": [8.24, 3.07, 4.85], "O50": [7.26, 5.09, 9.97], "O51": [0.45, 1.38, 5.6], "O52": [5.01, 6.96, 5.99], "O53": [10.07, 8.86, 7.75], "O54": [2.48, 8.13, 3.67], "O55": [6.75, 4.95, 2.36], "O56": [8.8, 0.74, 9.12], "O57": [8.7, 5.3, 7.07], "O58": [3.09, 5.77, 5.11], "O59": [8.58, 5.74, 4.06], "O60": [0.42, 1.44, 0.49], "O61": [3.13, 1.2, 10.1], "O62": [4.38, 0.35, 3.52], "O63": [6.9, 3.4, 7.97], "O64": [2.2, 10.81, 2.81], "O65": [1.96, 10.34, 7.85], "O66": [0.55, 2.14, 3.14], "O67": [9.4, 3.76, 9.33], "O68": [7.03, 10.84, 1.94], "O69": [7.63, 7.79, 6.01], "O70": [8.44, 10.92, 6.26], "O71": [6.68, 4.94, 5.61], "O72": [0.93, 1.95, 8.52], "O73": [2.21, 3.86, 9.5], "O74": [0.57, 3.97, 1.0], "O75": [9.1, 6.2, 1.45], "O76": [1.55, 7.63, 6.25], "O77": [3.39, 8.48, 7.52], "O78": [3.28, 6.01, 8.01], "O79": [5.64, 2.51, 2.51], "O80": [9.16, 0.23, 1.28], "O81": [1.66, 3.81, 6.61], "O82": [7.11, 9.7, 10.31], "O83": [8.29, 7.22, 9.16], "O84": [4.59, 4.06, 4.02], "O85": [6.38, 7.2, 0.72], "O86": [4.09, 6.06, 2.31], "O87": [1.51, 6.75, 1.33], "O88": [4.86, 3.98, 0.5], "O89": [5.26, 9.76, 6.36], "O90": [4.51, 3.19, 8.81], "O91": [9.11, 2.58, 7.05], "O92": [0.46, 6.75, 3.66], "O93": [5.56, 7.6, 8.55], "O94": [9.7, 9.16, 10.57], "O95": [8.35, 2.8, 2.16], "O96": [4.81, 8.87, 2.59], "O97": [3.57, 1.15, 7.28], "O98": [8.56, 8.64, 2.68], "O99": [4.19, 3.9, 6.51], "O100": [6.98, 2.36, 10.28], "O101": [3.71, 7.99, 10.61], "O102": [1.62, 10.07, 10.91], "O103": [6.21, 0.95, 7.76], "O104": [2.65, 10.26, 5.2], "O105": [9.19, 0.72, 3.74], "O106": [2.79, 2.45, 1.48], "O107": [7.01, 10.05, 4.48], "O108": [9.82, 9.03, 5.05], "O109": [10.35, 6.18, 9.54], "O110": [1.44, 7.9, 9.27], "Li111": [5.16, 1.51, 9.54]}}, "gap_in_hse06_ev": 5.67, "gap_in_r2scan_ev": 4.57, "levels": [{"charges": "+1/0", "above_valence_edge_in_hse06_ev": 5.65, "below_conduction_edge_in_hse06_ev": 0.02, "above_valence_edge_in_r2scan_ev": 4.76, "notes_on_hse06": ["Here a carrier lies mainly on the film's atoms beyond the defect's first neighbours at charge 0, in a trap that the film has anyway or that the defect made."]}], "states_in_hse06": [{"charge": "+1", "unpaired_electrons": 0, "lowest_of_the_charges_tried_at_fermi_levels": "below 5.65 eV", "formation_energy_in_r2scan_ev": -4.12, "correction_included_in_hse06_ev": 0.26, "bonds_of_the_added_Li": "O at 1.99, O at 2.00, O at 2.00 Å", "unpaired_electrons_tried_in_either_method": [0], "starts": {"HSE06": 2, "r²SCAN": 7}, "largest_force_ev_per_angstrom": 0.016, "relaxed_positions_of_atoms_that_moved_over_0.15_angstrom": {"Al13": [7.7, 10.62, 8.75], "Al31": [2.28, 6.38, 2.95], "Al40": [2.83, 4.37, 7.78], "O58": [3.1, 5.67, 5.28], "O90": [4.75, 2.8, 9.06], "O99": [4.27, 3.88, 6.78], "Li111": [5.06, 0.88, 9.49]}}, {"charge": "0", "unpaired_electrons": 1, "carriers": "some trapped elsewhere in the film", "lowest_of_the_charges_tried_at_fermi_levels": "above 5.65 eV", "formation_energy_in_r2scan_ev": 0.64, "bonds_of_the_added_Li": "O at 1.91, O at 2.00, O at 2.00, O at 2.34 Å", "atoms_with_most_spin": [{"atom": "Al14", "spin": 0.39, "from_the_added_atom_angstrom": 4.7, "bonds": "O at 1.78, O at 1.85, O at 1.87, O at 1.94 Å"}], "unpaired_electrons_tried_in_either_method": [1], "starts": {"HSE06": 2, "r²SCAN": 14}, "largest_force_ev_per_angstrom": 0.039, "relaxed_positions_of_atoms_that_moved_over_0.15_angstrom": {"Al13": [7.66, 10.64, 8.76], "Al14": [2.05, 8.31, 0.4], "Al21": [2.23, 0.66, 8.74], "Al31": [2.28, 6.4, 2.91], "Al38": [4.9, 5.11, 5.55], "Al40": [2.83, 4.33, 7.79], "O54": [2.54, 8.04, 3.79], "O58": [3.1, 5.6, 5.35], "O61": [3.25, 1.15, 10.18], "O65": [1.88, 10.32, 7.68], "O90": [4.76, 2.83, 9.03], "O97": [3.59, 0.97, 7.52], "O99": [4.25, 3.82, 6.76], "O102": [1.66, 10.32, 10.46], "Li111": [4.97, 0.88, 9.4]}}]}